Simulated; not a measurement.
{"formula": "HfRu", "space_group": "Pm-3m", "property": "relaxed structure and ground state", "method": {"name": "r²SCAN-L", "program": "VASP 6.6.1", "in_general": "The crystal is relaxed with density functional theory in VASP, a plane-wave PAW code, using r²SCAN-L, a meta-GGA functional that takes the density's Laplacian in place of the orbitals' kinetic energy, with spin. DFT starts from a learned potential's guess (PET-MAD or PET-OMat) where that lies near the starting structure, and from the starting structure too where the guess goes far. A few collinear magnetic orders are tried wherever a moment survives, and the relaxation keeps the starting symmetry unless such an order lowers it. All this is at 0 K, for perfectly ordered crystals, without zero-point energy, spin–orbit coupling, a Hubbard U or long-range dispersion forces. VASP gives the energies, forces and stresses, and our own optimiser moves the atoms and the cell, with the stress corrected for the finite cutoff. With moments it converges badly in VASP at these settings. In our tests on 16 small magnets a tenth of its runs failed, and only four crystals had a result after four or more hours on 16 CPUs. Four elements that it doesn't take here converged in it to energies that seem too low by over 0.1 eV per atom, and a compound could do the same.", "caveats": ["In our tests this functional took one or more elements, which it isn't run on, to energies that seem too low by over 0.1 eV per atom. A compound could do the same."]}, "structure": {"cell": {"a": 3.242}, "sites": [["Hf", "1a", 0, 0, 0], ["Ru", "1b", 0.5, 0.5, 0.5]], "relaxed_in": "r²SCAN-L", "starting_structure": "a measured one from the Crystallography Open Database", "before_relaxation": {"space_group": "Pm-3m", "cell": {"a": 3.233}, "sites": [["Hf", "1a", 0, 0, 0], ["Ru", "1b", 0.5, 0.5, 0.5]]}}, "values": {"volume_Å3_per_atom": 17.04, "density_g_per_cm3": 13.62, "formation_energy_eV_per_atom": -0.811, "band_gap_eV": 0.0, "magnetic_order": "none"}, "measured": ["Measured at an unlisted temperature: a = 3.233 Å (Moscow university chemistry bulletin 27, 96, 1972; COD 1538250). The relaxed volume is 0.8% larger."], "notes_on_the_results": {"notes": ["Relaxed HfRu: space group Pm-3m, 2 atoms in the primitive cell, 17.04 Å³ per atom, 13.62 g/cm³", "Neighbours: Hf has 8 Ru at 2.81 Å and 6 Hf at 3.24 Å. Ru has 8 Hf at 2.81 Å and 6 Ru at 3.24 Å.", "Formation energy: −0.811 eV per atom, from hcp Hf (space group P6_3/mmc) and hcp Ru (space group P6_3/mmc).", "Magnetism: no moments. No lower state came from starting with parallel spins.", "Band gap (r²SCAN-L): none, so it is a metal. Its electrons could fill whole bands, but these overlap the next by at least 1.61 eV. The density of states at the Fermi level, averaged over about 0.1 eV, is 0.18 per eV per atom."]}, "run_times": {"this_calculation": ["VASP, r²SCAN-L single point, 3 runs (2 atoms, light settings): from 27 s (1,372 k-points, spin-polarised) to 79 s (128 k-points, spin-polarised) on 4 vCPUs, summing to 2.3 min.", "The learned potential PET-OMat, finite-difference Hessian to precondition DFT's relaxation, 2 runs (2 atoms): 9 to 11 s each on 4 vCPUs.", "VASP, r²SCAN-L relaxation, 2 runs (2 atoms, 3 steps): 1.7 min (1,372 k-points) and 2.8 min (3,456 k-points) on 4 vCPUs (AMD EPYC).", "VASP, r²SCAN-L single point with band energies (2 atoms, 1,372 k-points, bands at 140 k-points): 65 s on 4 vCPUs (AMD EPYC).", "Together these used 33 vCPU-minutes."]}}